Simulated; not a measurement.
{"formula": "Sc5IrAu4", "space_group": "P4/mmm", "property": "plasma frequency and Fermi velocity", "method": {"name": "r²SCAN", "program": "The DFT code and BoltzTraP2 26.3.1", "known_error": "In our tests on 28 metals, its plasma frequencies missed the measured ones by 13% in the median and were mostly too high, most of all in the magnets Fe and FeSn, at 1.7 and 2.6 times the measured."}, "notes": ["BoltzTraP2 interpolated the bands from 720 irreducible k-points. The sums over the Fermi surface are at 300 K, without spin–orbit coupling. The plasma frequency is Drude's, unscreened. All electrons are taken to have one mean free path λ, which isn't calculated. Correlations that make electrons heavier are left out."], "values": {"plasma_frequency_eV": 5.25, "rms_fermi_velocity_1e5_m_per_s": 5.73, "resistivity_times_mean_free_path_1e-16_ohm_m2": 10.7, "lowest_plasma_frequency_eV": 4.5, "highest_plasma_frequency_eV": 5.59, "resistivity_times_mean_free_path_along_best_axis_1e-16_ohm_m2": 9.48, "resistivity_times_mean_free_path_along_worst_axis_1e-16_ohm_m2": 14.2}, "structure": {"cell": {"a": 3.32, "c": 17.054}, "sites": [["Sc", "1a", 0, 0, 0], ["Sc", "2g", 0, 0, 0.2042], ["Sc", "2g", 0, 0, 0.4085], ["Ir", "1d", 0.5, 0.5, 0.5], ["Au", "2h", 0.5, 0.5, 0.1005], ["Au", "2h", 0.5, 0.5, 0.3056]], "relaxed_in": "r²SCAN", "starting_structure": "a calculated one from the Alexandria database"}, "ground_state": {"method": "r²SCAN", "program": "dft", "energy_above_hull_meV_per_atom": 15, "magnetic_order": "none"}, "notes_on_the_results": {"notes": ["The plasma frequency is 5.59 eV in the ab plane and 4.50 along c, with a root mean square of 5.25. On their own k-mesh, these sums have 0.60 states per eV and atom at the Fermi level.", "The resistivity times λ is 9.48 × 10⁻¹⁶ Ω m² in the ab plane and 14.2 along c, with a harmonic mean of 10.7."]}, "run_times": {"this_property": ["r²SCAN single point with band energies (10 atoms, 288 k-points, bands at 56 k-points): 20 s on 4 vCPUs (AMD EPYC).", "r²SCAN single point with band energies, 6 runs (10 atoms, 288 k-points): from 9 s (bands at 128 k-points) to 25 s (bands at 720 k-points) on 16 vCPUs (AMD EPYC), summing to 1.9 min.", "BoltzTraP2, band interpolation and Boltzmann transport, 4 runs (10 atoms, 10 bands): from 8 s (56 irreducible k-points) to 12 s (720 irreducible k-points) on 4 vCPUs (AMD EPYC), summing to 41 s.", "Together these used 34 vCPU-minutes."]}}